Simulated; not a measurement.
{"formula": "TlZnSnBr5", "space_group": "C2/c", "property": "relaxed structure and formation energy", "method": {"name": "r²SCAN+rVV10", "program": "our DFT code"}, "notes": ["A learned potential took the relaxation's first steps, and DFT finished it. No distortion of lower symmetry was looked for, except any that an order of spins or orbitals brings, so the crystal may be unstable against one.", "The values with spin–orbit coupling rest on a further run, with no atom moved. All the others leave it out. In our tests on six compounds, our DFT code and VASP differed by 0.01 eV per atom on average in the coupling's effect on the formation energy.", "The hull is built from a list of measured and predicted phases of these elements, in the same method. Most of those were relaxed by a learned potential and then loosely by DFT, which in a few left the potential's cell as it was.", "Without spin–orbit coupling, which lowers free atoms of Tl, Pb, Bi and Po, the cohesive energy is too high.", "A label such as Br1 counts that element's sites, in the structure's order.", "Our list of phases has no other structure of this formula, so none was compared.", "Without spin–orbit coupling, the gap in r²SCAN+rVV10 of a halide of Tl or Pb is typically about 10% too narrow."], "values": {"formation_energy_eV_per_atom": -0.889, "energy_above_hull_meV_per_atom": 56, "cohesive_energy_eV_per_atom": 2.75, "band_gap_eV": 2.64, "gap_is_direct": false, "least_direct_gap_eV": 2.8, "density_g_per_cm3": 4.84, "volume_Å3_per_atom": 33.83, "magnetic_order": "none", "formation_energy_with_spin_orbit_eV_per_atom": -0.86, "band_gap_with_spin_orbit_eV": 2.57, "least_direct_gap_with_spin_orbit_eV": 2.72, "dimensions_of_bonding": 3, "is_polar": false, "nearest_neighbours_Å": {"Zn–Br": 2.41, "Sn–Br": 2.85, "Tl–Br": 3.19}, "neighbours": {"Tl": "5 Br (1 at 3.19, 2 at 3.29 and 2 at 3.38 Å) [4 more Br at 3.99 to 4.05 Å]", "Zn": "4 Br (2 at 2.41 and 2 at 2.43 Å) [ZnBr₄ tetrahedron, angles 102 to 114°]", "Sn": "6 Br (2 at 2.85, 2 at 3.02 and 2 at 3.03 Å) [SnBr₆ octahedron, angles 80 to 100°]", "Br1": "2 Sn at 2.85 Å (124° apart) and 1 Tl at 3.19 Å", "Br2": "1 Zn at 2.41 Å, 1 Sn at 3.02 Å and 1 Tl at 3.29 Å", "Br3": "1 Zn at 2.43 Å, 1 Sn at 3.03 Å and 1 Tl at 3.38 Å"}, "lowest_mixture_of_other_formulas": [{"formula": "TlSn2Br5", "space_group": "I4/mcm", "share_of_atoms": 0.5, "formation_energy_eV_per_atom": -0.884, "structure_is_from": "the Materials Project"}, {"formula": "ZnBr2", "space_group": "I4_1/acd", "share_of_atoms": 0.281, "formation_energy_eV_per_atom": -1.011, "structure_is_from": "the Materials Project"}, {"formula": "Tl2ZnBr4", "space_group": "P2_1/m", "share_of_atoms": 0.219, "formation_energy_eV_per_atom": -0.998, "structure_is_by_analogy": true}], "energy_above_that_mixture_meV_per_atom": 56}, "structure": {"cell": {"a": 9.336, "b": 12.578, "c": 10.071, "beta": 113.76}, "sites": [["Tl", "4e", 0, 0.3592, 0.25], ["Zn", "4e", 0, 0.683, 0.25], ["Sn", "4a", 0, 0, 0], ["Br", "4e", 0, 0.1055, 0.25], ["Br", "8f", 0.131, 0.2125, 0.6326], ["Br", "8f", 0.1734, 0.4254, 0.95]], "relaxed_in": "r²SCAN+rVV10", "before_relaxation": {"source": "a calculated one from the Alexandria database", "space_group": "C2/c", "cell": {"a": 9.679, "b": 12.709, "c": 10.617, "beta": 114.6}, "sites": [["Tl", "4e", 0, 0.3492, 0.25], ["Zn", "4e", 0, 0.6832, 0.25], ["Sn", "4a", 0, 0, 0], ["Br", "4e", 0, 0.0932, 0.25], ["Br", "8f", 0.1238, 0.2125, 0.6327], ["Br", "8f", 0.1745, 0.4312, 0.9346]]}}, "notes_on_the_results": {"notes": ["Through its 5 Br, Tl shares edges with 1 Zn and 2 Sn, and corners with 2 Zn and 2 Sn. Through its 4 Br, Zn shares an edge with 1 Tl, and corners with 2 Tl and 4 Sn. Through its 6 Br, Sn shares edges with 2 Tl, and corners with 2 Tl, 4 Zn and 2 Sn (Sn–Br–Sn 124°).", "The formation energy is relative to hcp Tl, hcp Zn, grey Sn and solid Br₂.", "No moments survive from a start with parallel spins.", "The band gap is indirect, from the zone-boundary point k = (0, 1, 0) to Γ. The least direct gap lies at a point near k = (0.19, 0.08, −0.05). Here k is in the reciprocal axes of the conventional cell."], "on_the_method": {"known_error": "On compounds with a large volume per atom in our tests, it missed measured formation enthalpies by 0.06 eV per atom and volumes by 1.7% on average. Its competing phases and elements may have used any of our builds. Put on one zero, their energies agreed within 0.13 meV per atom in nine of ten, but about one magnetic run in fifty ended in another state."}}, "run_times": {"relaxation_and_ground_state": ["The learned potential PET-MAD, first guess at the structure, which DFT may not use (16 atoms): 15 s on 4 vCPUs (AMD EPYC).", "Our DFT code, r²SCAN+rVV10 single point (16 atoms, 3×3×3 k-mesh, spin-polarised): 13 s on 16 vCPUs (Intel Xeon).", "Our DFT code, r²SCAN+rVV10 single point (16 atoms, 16 k-points): 8 s on 4 vCPUs (Intel Xeon).", "Our DFT code, r²SCAN+rVV10 relaxation, 2 runs (16 atoms): 12 s (3×3×3 k-mesh, 6 steps) and 17 s (84 k-points, 2 steps) on 16 vCPUs (Intel Xeon).", "Our DFT code, r²SCAN+rVV10 single point with band energies, 4 runs (16 atoms, 3×3×3 k-mesh): from 6 s (bands at 20 k-points) to 13 s (bands at 52 k-points) on 16 vCPUs, summing to 34 s.", "Our DFT code, r²SCAN+rVV10+SOC single point with band energies (16 atoms, 16 k-points, bands at 13 k-points): 20 s on 16 vCPUs (Intel Xeon).", "Together these used 27 vCPU-minutes."]}}